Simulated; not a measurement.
{"title": "Selective deposition: binding and first reactions of Mo(CO)₆ [hexacarbonylmolybdenum] on amorphous HfO₂ with 6.7 OH per nm²", "notation": "A star marks what is bound to the surface. CO is carbonyl.", "series": [{"series": "Selective deposition: Mo(CO)₆ [hexacarbonylmolybdenum] on each surface", "what_changes": "the surface"}, {"series": "Selective deposition: each precursor on amorphous HfO₂ with 6.7 OH per nm²", "what_changes": "the precursor"}], "method": {"slab": "The slab was cut from a glass that the learned potential PET-MAD-S 1.6 quenched from the melt, and that r²SCAN+rVV10 relaxed to zero stress. Its lower part is held, and carries three split water molecules. That potential placed the water, and annealed the slab, and r²SCAN+rVV10 then chose among several forms. For this record DFT relaxed all but the 49 held atoms of the slab's 105 (Hf₂₈H₁₄O₆₃), in a periodic cell of 11.05 by 10.82 Å at 92° (1.19 nm²) that is 35 Å high.", "dft": "Plane-wave PAW DFT, with a cutoff of 540 eV (around which the plane waves fade out), the Γ point alone, Gaussian smearing of 0.01 eV and a dipole correction. Each gas is one molecule in a box, at the same cutoff. Structures were converged on r²SCAN+rVV10's own forces, to 0.03 eV/Å unless a doubt says otherwise, by our optimiser, in which a learned potential only chooses the next point. Each energy is then a single point with a search for lower electronic states, magnetic ones included. The values in HSE06-D3(BJ), optB88-vdW, rev-vdW-DF2 and ωB97M-V are such single points on r²SCAN+rVV10's structures, and not those methods' own minima or saddles.", "search_for_poses": "Poses of the whole molecule were proposed by the learned potential PET-MAD-S 1.6.0 and another learned potential, from 240 starts and by brief heating. DFT relaxed 7 of the lowest. The bound state is the lowest that stayed whole, of those and of the reactions' own starts, and a lower one may exist.", "search_for_reactions": "The sorts of reaction were chosen by rule, from the molecule's groups and the face's sites. Each was searched with the potential PET-MAD (PET-MAD-S 1.6, learned from r²SCAN without spin), with D3(BJ) added, from many docked starts at a few sites of each kind and from the lowest poses, by climbing from half-made bonds and by driving them. A second search with a learned potential proposed further paths. DFT followed the likeliest paths of the likeliest sorts, going by their tops and by how firmly their products are held. A product is its own path's, and a lower one may lie at another site. A saddle has a negative curvature in DFT, and was followed down on both sides. No barrier was searched for between the gas, the bound state and a path's own start. A lower path, or another reaction altogether, may exist.", "warnings": "The optimiser's points go through the program's interface for dynamics, which can warn of a trajectory's energy whenever the search jumps to an unrelated structure. A real change of electronic state at a given structure shows against its single point, and is then listed as a doubt.", "states": "All of these are r²SCAN+rVV10's, unless a key names another method. An atom's number is its place in the cell, and a bonded neighbour is any atom within about 1.3 times the sum of the covalent radii, which at a saddle can be a mere contact. Energies count from the surface before the step, with any arriving gas far away. An imaginary wavenumber is from DFT's curvature along a direction that the optimiser's model gave, so its size is a lower limit. A slab's gap and edges are those of the whole thin slab at its k-points, surface states and underside included, so they aren't the material's own. Where a molecule has no bound empty level, its LUMO is a state of its box. The dipole is the whole cell's, and is positive where its positive end is on top. Lists of vibrations hold the other atoms still, and so can give a smaller imaginary one. Positions are those of the molecule and the atoms that hold it, with the vacuum along +z."}, "known_errors": ["This method's transition states missed our check against measurements: r²SCAN+rVV10 put 18 of 19, mostly of small molecules on silicon and metals, lower against the gas than experiments do, and was off by 0.38 eV on average (76% of their mean size, or 3.7 decades in a rate at 250 °C), and rev-vdW-DF2 by 0.30 eV (59%). A second check judged r²SCAN+rVV10's mean errors by pass marks that we fixed beforehand. Its measurements are mostly of small molecules, and its desorptions mostly of weakly bound ones, near 200 K. The 55 free-energy barriers to desorption from metals were 22% off, mostly too high, which passes, but is no better than guessing one value for all (rev-vdW-DF2 was 30% off, mostly too low, and misses). Without Au and Ag r²SCAN+rVV10's error is 32%, which would miss. The 31 on bare oxides and graphite were 18% off, which passes (rev-vdW-DF2 was 29% off, and misses). The 20 prefactors of desorption were 1.5 decades off, mostly too high, which only just passes, but is no better than guessing one value for all. The 16 free-energy barriers to a first reaction on metals were 26% off, mostly too low, which misses (rev-vdW-DF2 was 26% off, mostly too low, and misses). The 14 free-energy barriers to a layer's decomposition on metals were 51% off, mostly too high, which misses, and is no better than guessing one value for all (rev-vdW-DF2 was 50% off, and misses). The worst was four times too high, in a perfect layer that left its fragments no free site, and 3 more layers gave no value. The 10 chances that a precursor reacts at a collision were 4.2 decades off, too high in 8, which misses, and is no better than guessing one value for all (rev-vdW-DF2 was 4.0 decades off, too high in 8, and misses). About half of those references are our estimates from the dose that saturates a face, whereas the calculation is for its best site. The 12 chances that H₂ or CH₄ reacts at a collision with a metal were 1.6 decades off, too high in 12, which passes (rev-vdW-DF2 was 1.0 decades off, too high in 10, and passes). The 43 full layers' densities were 27% off, which misses. On metals the outcome was right for 42 of 43 molecules that react on heating, and 18 of 27 that leave whole, which misses. Another 5 of its slowest cases hadn't ended. No rate was checked for a precursor of Mo, Ru or Hf, on a native oxide, or for any precursor on a layer.", "In r²SCAN+rVV10, 39 bound states moved by 0.02 eV on average (1% of the binding), and by 0.2 eV at most. The tops of 34 fastest reactions moved by 0.11 eV (11% of the barrier): four were lower by 0.1 to 0.5 eV, and three were higher, the worst by 0.8 and 1.2 eV. Once a slower reaction's top fell by 0.5 eV, which made it the fastest. Both searches share their potentials and their rules for sites, so they can miss the same path.", "Outside the rates, energies are electronic ones, extrapolated to no smearing, with no zero-point, thermal or entropy terms and no spin–orbit coupling. They hold for this slab and coverage, and the slab's size wasn't varied for this case.", "The face is one ideal slab, without steps, defects or impurities other than any that its description names, and it carries one such molecule in each cell.", "These are calculated steps on ideal slabs, and no forecast of whether or where a film grows, even where the methods agree. A rule that we built on such steps called 22 of 50 published cases of selective deposition rightly (44%), where always saying “no selectivity” gets 25."], "doubts": ["This is one patch of 1.2 nm² of one glass, whose sites differ from each other and from other patches'."], "binding": {"value": {"quantity": "adsorption energy, which is negative where it binds. With its sign turned it's the barrier to desorption, if none lies in the way of adsorption", "eV": {"r²SCAN+rVV10": -0.75, "HSE06-D3(BJ)": -0.97, "optB88-vdW": -0.83, "rev-vdW-DF2": -0.56, "ωB97M-V": -0.81}, "agreement": "The slab's 5 methods with dispersion agree on the sign, and span 0.41 eV, or 55% of r²SCAN+rVV10's value."}, "relaxed_poses_above_the_lowest_in_r²SCAN+rVV10_eV": "0.00, 0.00, 0.05, 0.06, 0.06, 0.07, 0.10. These are the relaxations' own energies, before any search for a lower magnetic state.", "held_by": "1 hydrogen bond between its O and the face's H", "shortest_distances_Å": {"its O to the face's H": 2.15}, "states": {"the surface alone": {"bonded_neighbours_Å": {"Hf69": "O80 2.08, O76 2.10, O57 2.13, O40 2.16, O83 2.18, O67 2.22, O54 2.30", "H96": "O82 0.96"}, "bader_charges_e": {"Hf69": 2.72, "H96": 0.58}, "gap_eV": {"r²SCAN+rVV10": 4.29, "HSE06-D3(BJ)": 5.31}, "band_edges_from_the_vacuum_eV": {"r²SCAN+rVV10": {"highest_filled": -5.69, "lowest_empty": -1.4}, "HSE06-D3(BJ)": {"highest_filled": -6.39, "lowest_empty": -1.07}}, "dipole_e_Å": 0.45}, "the free molecule": {"bonded_neighbours_Å": {"Mo106": "C115 2.05, C107 2.05, C113 2.05, C111 2.05, C109 2.05, C117 2.05", "O110": "C109 1.14", "O112": "C111 1.14"}, "bader_charges_e": {"Mo106": 1.45, "O110": -1.18, "O112": -1.18}, "homo_lumo_gap_eV": {"r²SCAN+rVV10": 3.91, "HSE06-D3(BJ)": 4.64}}, "the bound molecule": {"bonded_neighbours_Å": {"Hf69": "O80 2.08, O76 2.11, O57 2.14, O40 2.16, O83 2.19, O67 2.22, O54 2.30", "H96": "O82 0.96", "Mo106": "C117 2.04, C111 2.05, C115 2.05, C113 2.05, C107 2.06, C109 2.07", "O110": "C109 1.14", "O112": "C111 1.14"}, "bader_charges_e": {"Hf69": 2.72, "H96": 0.59, "Mo106": 1.46, "O110": -1.18, "O112": -1.19, "sum over the atoms from the gas": -0.03}, "gap_eV": {"r²SCAN+rVV10": 2.9, "HSE06-D3(BJ)": 4.01}, "dipole_e_Å": 0.47}}, "vibrations": {"method": "r²SCAN+rVV10, harmonic, with imaginary wavenumbers written as negative", "moving_atoms": "C6HMoO6", "zero_point_energy_less_the_reactants_eV": 0.02, "wavenumbers_per_cm": [3726, 2161, 2072, 2059, 2047, 2026, 2010, 758, 622, 619, 614, 529, 527, 525, 485, 483, 481, 440, 427, 413, 409, 392, 391, 385, 342, 341, 337, 101, 96, 95, 91, 88, 81, 70, 65, 61, 42, 38, 35, 27, 19, 15]}, "positions_Å": "O40 -1.34 -2.73 12.79; O54 0.69 -3.95 13.92; O57 0.75 -0.92 13.73; O67 -2.80 -2.05 14.84; Hf69 -0.59 -2.23 14.76; O76 -1.11 -0.29 15.40; O80 -1.29 -3.99 15.61; O82 3.46 -0.18 16.70; O83 1.29 -2.20 15.87; H96 2.93 -0.20 17.51; Mo106 -1.07 0.76 19.58; C107 -1.18 -0.35 21.31; O108 -1.24 -0.96 22.27; C109 -1.28 -0.98 18.49; O110 -1.36 -1.97 17.93; C111 0.96 0.47 19.48; O112 2.09 0.31 19.41; C113 -3.09 1.09 19.64; O114 -4.21 1.33 19.69; C115 -0.77 2.44 20.71; O116 -0.59 3.38 21.34; C117 -0.95 1.93 17.91; O118 -0.89 2.64 17.01"}, "reactions": [{"sort": "loss of its CO to the gas", "equation": "Mo(CO)₆ → Mo(CO)₅* + CO", "reacting_bonds": {"where_the_path's_search_began": "at an OH bonded to one Hf", "bonds_to_form": ["Mo106–O100"], "bonds_to_break": ["Mo106–C107"]}, "outcome": "One saddle was found on the path.", "values": [{"quantity": "barrier, from the bound molecule to the highest saddle", "eV": {"r²SCAN+rVV10": 1.07, "HSE06-D3(BJ)": 1.21, "optB88-vdW": 1.09, "rev-vdW-DF2": 1.13, "ωB97M-V": 1.16}, "agreement": "The slab's 5 methods with dispersion span 0.14 eV, or 13% of r²SCAN+rVV10's value."}, {"quantity": "energy of the highest saddle, from the reactants apart", "eV": {"r²SCAN+rVV10": 0.32, "HSE06-D3(BJ)": 0.24, "optB88-vdW": 0.26, "rev-vdW-DF2": 0.56, "ωB97M-V": 0.35}, "agreement": "The slab's 5 methods with dispersion agree on the sign, and span 0.32 eV, or 100% of r²SCAN+rVV10's value."}, {"quantity": "reaction energy with all the products on the surface, from the reactants apart", "eV": {"r²SCAN+rVV10": -0.31, "HSE06-D3(BJ)": -0.4, "optB88-vdW": -0.29, "rev-vdW-DF2": 0.03, "ωB97M-V": -0.35}, "agreement": "The slab's 5 methods with dispersion lie on both sides of zero, and span 0.43 eV, or 139% of r²SCAN+rVV10's value."}, {"quantity": "reaction energy with the by-product in the gas, from the reactants apart", "eV": {"r²SCAN+rVV10": 0.05, "HSE06-D3(BJ)": -0.12, "optB88-vdW": 0.06, "rev-vdW-DF2": 0.28, "ωB97M-V": -0.04}, "agreement": "The slab's 5 methods with dispersion disagree on the sign, and span 0.40 eV, about a value near zero."}, {"quantity": "desorption energy of the by-product, which includes the surface's relaxation afterwards, with no barrier searched for", "eV": {"r²SCAN+rVV10": 0.36, "HSE06-D3(BJ)": 0.28, "optB88-vdW": 0.35, "rev-vdW-DF2": 0.26, "ωB97M-V": 0.31}, "agreement": "The slab's 5 methods with dispersion agree on the sign, and span 0.10 eV, or 28% of r²SCAN+rVV10's value."}], "states": [{"state": "the path's start", "is": "a minimum", "energy_eV": -0.69, "lengths_Å": {"Mo106–O100": 3.92, "Mo106–C107": 2.05}, "bonded_neighbours_Å": {"O100": "H101 0.97, Hf71 2.00", "Mo106": "C115 2.04, C107 2.05, C113 2.05, C117 2.06, C111 2.06, C109 2.07", "C107": "O108 1.15, Mo106 2.05"}, "bader_charges_e": {"O100": -1.28, "Mo106": 1.46, "C107": 0.92, "sum over the atoms from the gas": -0.04}, "gap_eV": {"r²SCAN+rVV10": 3.13, "HSE06-D3(BJ)": 4.24}, "dipole_e_Å": 0.35}, {"state": "the saddle", "is": "a saddle", "energy_eV": 0.32, "lengths_Å": {"Mo106–O100": 2.86, "Mo106–C107": 2.66}, "angles_deg": {"C107–Mo106–O100": 66}, "imaginary_wavenumber_per_cm": 140, "bonded_neighbours_Å": {"O100": "H101 0.97, Hf71 2.04", "Mo106": "C117 1.94, C113 2.03, C115 2.04, C111 2.06, C109 2.06, C107 2.66", "C107": "O108 1.14, Mo106 2.66, Hf71 2.84"}, "bader_charges_e": {"O100": -1.28, "Mo106": 1.45, "C107": 1.05}, "gap_eV": {"r²SCAN+rVV10": 2.36, "HSE06-D3(BJ)": 3.05}, "dipole_e_Å": -0.04, "other_bonds_since_the_reactants": "Hf71–C107 formed"}, {"state": "the path's end", "is": "a minimum", "energy_eV": -0.31, "lengths_Å": {"Mo106–O100": 2.33, "Mo106–C107": 3.72}, "bonded_neighbours_Å": {"O100": "H101 0.98, Hf71 2.09, Mo106 2.33", "Mo106": "C117 1.96, C111 2.03, C113 2.04, C109 2.05, C115 2.05, O100 2.33", "C107": "O108 1.13, Hf71 2.62"}, "bader_charges_e": {"O100": -1.29, "Mo106": 1.49, "C107": 1.17}, "gap_eV": {"r²SCAN+rVV10": 2.69, "HSE06-D3(BJ)": 3.42}, "dipole_e_Å": -0.13, "other_bonds_since_the_reactants": "Hf71–C107 formed"}, {"state": "the surface after the step", "is": "a minimum", "lengths_Å": {"Mo106–O100": 2.29}, "bonded_neighbours_Å": {"O100": "H101 0.98, Hf71 2.05, Mo106 2.29", "Mo106": "C117 1.96, C111 2.03, C109 2.04, C113 2.05, C115 2.05, O100 2.29"}, "bader_charges_e": {"O100": -1.31, "Mo106": 1.5}, "gap_eV": {"r²SCAN+rVV10": 2.73, "HSE06-D3(BJ)": 3.46}, "band_edges_from_the_vacuum_eV": {"r²SCAN+rVV10": {"highest_filled": -5.87, "lowest_empty": -3.14}, "HSE06-D3(BJ)": {"highest_filled": -6.23, "lowest_empty": -2.78}}, "dipole_e_Å": -0.23}, {"state": "the leaving gas", "is": "a molecule of CO", "bonded_neighbours_Å": {"C107": "O108 1.13"}, "bader_charges_e": {"C107": 1.21}, "homo_lumo_gap_eV": {"r²SCAN+rVV10": 7.82, "HSE06-D3(BJ)": 9.19}}], "vibrations_at_its_top": {"method": "r²SCAN+rVV10, harmonic, with imaginary wavenumbers written as negative", "moving_atoms": "C6HMoO7", "zero_point_energy_less_the_reactants_eV": -0.01, "wavenumbers_per_cm": [3630, 2130, 2057, 2045, 2007, 1992, 1986, 897, 715, 644, 612, 607, 557, 553, 542, 499, 498, 481, 424, 414, 402, 388, 381, 370, 341, 315, 258, 250, 190, 139, 101, 98, 92, 84, 81, 71, 69, 67, 55, 52, 51, 33, 21, 6, -140]}, "positions_Å": {"the saddle": "Hf71 7.44 6.68 15.40; O100 6.67 7.61 17.05; H101 6.02 7.08 17.53; Mo106 8.42 7.05 19.24; C107 8.00 4.98 17.61; O108 8.10 3.86 17.79; C109 6.75 8.14 19.76; O110 5.87 8.80 20.09; C111 9.20 8.80 18.49; O112 9.63 9.83 18.23; C113 7.63 5.49 20.27; O114 7.18 4.64 20.90; C115 10.20 6.11 18.89; O116 11.23 5.62 18.82; C117 9.23 7.54 20.93; O118 9.71 7.83 21.93", "the surface after the step": "Hf71 7.48 6.65 15.37; O100 6.96 7.30 17.25; H101 6.24 6.77 17.66; Mo106 8.09 8.12 19.06; C109 6.34 8.94 19.69; O110 5.38 9.44 20.08; C111 8.59 9.96 18.34; O112 8.87 11.05 18.10; C113 7.63 6.39 20.05; O114 7.38 5.46 20.66; C115 9.92 7.32 18.55; O116 10.97 6.89 18.40; C117 8.95 8.75 20.71; O118 9.46 9.11 21.68"}}], "rates": {"about": "Rates are by transition-state theory, from each named method's energies on r²SCAN+rVV10's structures, with a value for each temperature. The spread is the range of the methods' logarithms. rev-vdW-DF2 and optB88-vdW are close kin, so their agreement shows little. Gases are ideal, with their translation, rigid rotation, symmetry number and spin. Calculated vibrations are r²SCAN+rVV10's harmonic ones, of the whole molecule and of the surface's light atoms that it engages. A small imaginary one counts as real, and any under 50 cm⁻¹ is raised to that. Every site is taken to cover 0.2 nm², to match the calculated one, to ignore its neighbours and to trap each molecule that strikes it while it's empty. Desorption follows from that by detailed balance. “At once” marks a constant over kT/h, about 10¹³ s⁻¹, where this theory fails and no spread is given. A reaction's rate is how fast an unreacted site is converted for good, if that were its only reaction. A product can fall back until its by-product leaves, or until a further step uses it up, which is assumed to take a second. Only the time that a site spends unreacted is counted, so a rate can exceed that step's. The rate includes the wait for a molecule, so it can't exceed the collisions, and methods that all reach that limit may still differ on the barrier. Tunnelling, other conformers and a weakly bound molecule's free gliding are left out, so the spread isn't the whole error. These are single steps on an ideal face, and not rates of growth.", "celsius": [150, 250, 350, 450], "gas_pressure_Pa": 10, "log10_collisions_with_a_site_per_second": [4.2, 4.2, 4.1, 4.1], "the_whole_molecule": {"vibrations": "calculated", "entropy_of_adsorption_J_per_mol_K_at_250_C_and_1_bar": -171, "desorption": {"log10_prefactor_per_second_at_250_C": 16.9, "arrhenius_activation_energy_eV_at_250_C": {"r²SCAN+rVV10": 0.64, "rev-vdW-DF2": 0.45, "optB88-vdW": 0.72, "HSE06-D3(BJ)": 0.86, "ωB97M-V": 0.7}, "log10_rate_constant_per_second": {"r²SCAN+rVV10": [9.3, 10.7, 11.7, 12.4], "rev-vdW-DF2": [11.5, 12.5, "at once", "at once"], "optB88-vdW": [8.3, 9.9, 11.0, 11.8], "HSE06-D3(BJ)": [6.6, 8.6, 9.9, 10.8], "ωB97M-V": [8.5, 10.1, 11.2, 12.0], "spread": [4.9, 3.9, null, null]}}, "log10_share_of_sites_taken_if_it_did_not_react": {"r²SCAN+rVV10": [-5.1, -6.6, -7.6, -8.3], "rev-vdW-DF2": [-7.3, -8.4, -9.1, -9.6], "optB88-vdW": [-4.1, -5.8, -6.9, -7.7], "HSE06-D3(BJ)": [-2.4, -4.4, -5.8, -6.7], "ωB97M-V": [-4.3, -6.0, -7.1, -7.9], "spread": [4.9, 4.0, 3.3, 2.9]}}, "reactions": [{"equation": "Mo(CO)₆ → Mo(CO)₅* + CO", "vibrations": "calculated", "over_its_transition_state_from_the_bound_molecule": {"log10_prefactor_per_second_at_250_C": 12.8, "arrhenius_activation_energy_eV_at_250_C": {"r²SCAN+rVV10": 1.05, "rev-vdW-DF2": 1.11, "optB88-vdW": 1.08, "HSE06-D3(BJ)": 1.2, "ωB97M-V": 1.15}, "log10_rate_constant_per_second": {"r²SCAN+rVV10": [0.3, 2.7, 4.3, 5.5], "rev-vdW-DF2": [-0.4, 2.1, 3.8, 5.1], "optB88-vdW": [0.0, 2.4, 4.1, 5.3], "HSE06-D3(BJ)": [-1.5, 1.3, 3.1, 4.5], "ωB97M-V": [-0.9, 1.8, 3.5, 4.8], "spread": [1.8, 1.4, 1.2, 1.0]}}, "log10_reverse_rate_constant_per_second": {"r²SCAN+rVV10": [5.6, 7.0, 8.0, 8.7], "rev-vdW-DF2": [6.7, 7.9, 8.8, 9.4], "optB88-vdW": [6.5, 7.8, 8.6, 9.2], "HSE06-D3(BJ)": [5.5, 6.9, 7.9, 8.6], "ωB97M-V": [4.8, 6.4, 7.4, 8.2], "spread": [1.9, 1.5, 1.4, 1.2]}, "desorption_of_its_by_product": {"log10_rate_constant_per_second": {"r²SCAN+rVV10": [12.5, "at once", "at once", "at once"], "rev-vdW-DF2": ["at once", "at once", "at once", "at once"], "optB88-vdW": [12.6, "at once", "at once", "at once"], "HSE06-D3(BJ)": ["at once", "at once", "at once", "at once"], "ωB97M-V": ["at once", "at once", "at once", "at once"]}}, "log10_chance_that_a_colliding_molecule_reacts_before_it_leaves": {"r²SCAN+rVV10": [-9.0, -8.1, -7.4, -6.9], "rev-vdW-DF2": [-11.9, -10.4, -9.4, -8.6], "optB88-vdW": [-8.3, -7.5, -6.9, -6.5], "HSE06-D3(BJ)": [-8.1, -7.3, -6.8, -6.4], "ωB97M-V": [-9.4, -8.4, -7.7, -7.1], "spread": [3.8, 3.1, 2.6, 2.2]}, "log10_rate_per_site_per_second": {"r²SCAN+rVV10": [-4.8, -3.9, -3.3, -2.8], "rev-vdW-DF2": [-7.7, -6.3, -5.3, -4.5], "optB88-vdW": [-4.1, -3.3, -2.8, -2.4], "HSE06-D3(BJ)": [-3.9, -3.2, -2.7, -2.3], "ωB97M-V": [-5.2, -4.2, -3.6, -3.1], "spread": [3.8, 3.1, 2.6, 2.2]}}]}, "run_times": ["placing of the adsorbate's starts, by geometry alone: 4 s on 4 vCPUs (AMD EPYC).", "relaxations with a learned potential, and not DFT, 2 runs (118 atoms): 2 to 54 s each on one shared H100.", "anneals by molecular dynamics, and relaxations with a learned potential, and not DFT, 2 runs (116 to 118 atoms): 38 to 62 s each on one shared H100.", "search for poses with the learned potential PET-MAD-S 1.6.0 and D3 (118 atoms): 1,924 s on 16 vCPUs (AMD EPYC).", "r²SCAN+rVV10 relaxation, with the learned potential PET-MAD choosing the steps, 11 runs (105 to 118 atoms): 51 to 150 s each on 16 vCPUs (AMD EPYC).", "r²SCAN+rVV10 single point, with a search for lower electronic states, 8 runs (105 to 118 atoms): 91 to 140 s each on 16 vCPUs (AMD EPYC).", "r²SCAN+rVV10 relaxation of a molecule in the DFT code, with the learned potential PET-MAD choosing the steps, 2 runs (2 to 13 atoms): 20 to 85 s each on 8 vCPUs (AMD EPYC, Intel Xeon).", "r²SCAN+rVV10 single point of a molecule in the DFT code, with a search for lower electronic states, 2 runs (2 to 13 atoms): 12 to 46 s each on 8 vCPUs (AMD EPYC).", "search for the step's paths with the learned potential PET-MAD and D3(BJ) (118 atoms): 4,020 s on 16 vCPUs (AMD EPYC).", "first guesses at the step's saddles with the learned potential PET-MAD and D3(BJ) (118 atoms): 678 s on 16 vCPUs (AMD EPYC).", "searches for saddles and their ends with a learned potential, and not DFT, 3 runs (118 atoms): 37 to 272 s each on one shared H100.", "turning groups about their bonds, with no energies: 2 s on 4 vCPUs (Intel Xeon).", "checks of the proposed structures with the learned potential PET-MAD and D3(BJ) (118 atoms): 137 s on 8 vCPUs (AMD EPYC).", "r²SCAN+rVV10 search for saddles and their ends in the DFT code, with the learned potential PET-MAD choosing the steps (118 atoms): 2,663 s on 16 vCPUs (AMD EPYC).", "rev-vdW-DF2 single point of a molecule in the DFT code, with a search for lower electronic states, 2 runs (2 to 13 atoms): 11 to 25 s each on 8 vCPUs (AMD EPYC).", "optB88-vdW single point of a molecule in the DFT code, with a search for lower electronic states, 2 runs (2 to 13 atoms): 11 to 25 s each on 8 vCPUs (AMD EPYC).", "HSE06-D3(BJ) single point of a molecule in the DFT code, with a search for lower electronic states (13 atoms): 9 s on one H200.", "ωB97M-V single point of a molecule in the DFT code, with a search for lower electronic states (13 atoms): 17 s on one H200.", "HSE06-D3(BJ) single point of a molecule in the DFT code, with a search for lower electronic states (2 atoms): 11 s on 8 vCPUs (AMD EPYC).", "ωB97M-V single point of a molecule in the DFT code, with a search for lower electronic states (2 atoms): 26 s on 8 vCPUs (AMD EPYC).", "rev-vdW-DF2 single point, with a search for lower electronic states, 2 runs (105 to 118 atoms): 53 to 54 s each on 16 vCPUs (AMD EPYC).", "optB88-vdW single point, with a search for lower electronic states, 2 runs (105 to 118 atoms): 46 to 70 s each on 16 vCPUs (AMD EPYC).", "HSE06-D3(BJ) single point, with a search for lower electronic states, 2 runs (105 to 118 atoms): 21 to 24 s each on one H200.", "ωB97M-V single point, with a search for lower electronic states, 2 runs (105 to 118 atoms): 50 to 67 s each on one H200.", "rev-vdW-DF2 single points on 4 structures in the DFT code, with a search for lower electronic states (118 atoms): 235 s on 16 vCPUs (AMD EPYC).", "optB88-vdW single points on 4 structures in the DFT code, with a search for lower electronic states (118 atoms): 235 s on 16 vCPUs (AMD EPYC).", "HSE06-D3(BJ) single points on 4 structures in the DFT code, with a search for lower electronic states (118 atoms): 97 s on one H200.", "ωB97M-V single points on 4 structures in the DFT code, with a search for lower electronic states (118 atoms): 209 s on one H200.", "r²SCAN+rVV10 force constants by finite differences in the DFT code, 8 runs (105 to 118 atoms): 84 to 1,296 s each on 16 vCPUs (AMD EPYC).", "r²SCAN+rVV10 force constants by finite differences in the DFT code, 2 runs (2 to 13 atoms): 38 to 432 s each on 8 vCPUs (AMD EPYC)."]}